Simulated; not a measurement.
{"formula": "Pb2NiPdO6", "space_group": "R3", "property": "electric field gradients and quadrupole couplings", "method": {"name": "r²SCAN+U (U = 2.4 eV on Ni)", "program": "our DFT code", "known_error": "In our tests on 74 crystals, none a known magnet or with a U, 83 quadrupole couplings lay typically 10% from the measured ones, but small ones can be far off, and in four salts with nearly degenerate d orbitals Fe's Mössbauer splittings were mostly 1.6 to 3 times too large."}, "notes": ["The gradients are for atoms at rest. Vzz is the tensor's principal value of largest size. A coupling is the size of eQVzz/h, for the isotope's tabulated quadrupole moment Q (Stone, IAEA, INDC(NDS)-0833, 2021). A site's number counts its element's sites in the structure's order.", "Spin–orbit coupling is left out, which can move the gradients at and beside Pb. In our tests it moved some heavy elements' by next to nothing, and Bi's in Bi₂Se₃ by over half.", "The gradient at Ni is less sure than the known error says. In our repeats of gradients over 0.3 × 10²¹ V/m² that passed our other checks, our DFT code's and VASP's sizes differed by over a quarter at 17 of 48 sites of Ni and 12 of 44 of Ir, against 4% of all others.", "We haven't compared a gradient at Pb1 and Pb2 with measurement, so the known error doesn't cover it.", "The gradients are those of the magnetic state, whose order, uneven filling of the orbitals or slight distortion can give a site a gradient or an asymmetry that the structure's symmetry forbids. Where it makes a site's atoms differ, the largest is given. An NQR line leaves out the hyperfine field of that order, which would split it.", "The remaining notes are on the crystal's structure and ground state.", "In our tests on oxides of divalent Mn or Ni, the gap in r²SCAN with a U was mostly too narrow, by up to 1.8 eV.", "r²SCAN+U can choose the wrong magnetic order, or give one to a crystal that really has none."], "values": {"sites": {"Pb1": {"Vzz_1e21_V_per_m2": 15.0, "asymmetry": 0.0}, "Pb2": {"Vzz_1e21_V_per_m2": 21.2, "asymmetry": 0.0}, "Ni": {"Vzz_1e21_V_per_m2": 0.39, "asymmetry": 0.12, "isotope": "61Ni", "quadrupole_coupling_size_MHz": 1.53, "highest_NQR_line_MHz": 0.769}, "Pd": {"Vzz_1e21_V_per_m2": null}, "O1": {"Vzz_1e21_V_per_m2": -11.6, "asymmetry": 0.42, "Vzz_axis": "at 79° to its shortest bond (to Ni)", "isotope": "17O", "quadrupole_coupling_size_MHz": 7.18, "highest_NQR_line_MHz": 2.09}, "O2": {"Vzz_1e21_V_per_m2": 11.1, "asymmetry": 0.6, "Vzz_axis": "towards a neighbouring Pd", "isotope": "17O", "quadrupole_coupling_size_MHz": 6.88, "highest_NQR_line_MHz": 1.95}}}, "structure": {"cell": {"a": 5.52, "c": 14.135}, "sites": [["Pb", "3a", 0, 0, 0], ["Pb", "3a", 0, 0, 0.4764], ["Ni", "3a", 0, 0, 0.2159], ["Pd", "3a", 0, 0, 0.7059], ["O", "9b", 0.0551, 0.7085, 0.2864], ["O", "9b", 0.0994, 0.3453, 0.7798]], "relaxed_in": "r²SCAN+U (U = 2.4 eV on Ni)", "starting_structure": "a calculated one from the Alexandria database"}, "ground_state": {"method": "r²SCAN+U", "program": "our DFT code", "energy_above_hull_meV_per_atom": 84, "magnetic_order": "antiferromagnetic"}, "notes_on_the_results": {"notes": ["In 10²¹ V/m², Vzz comes out as −0.71 (asymmetry 0.18) at Pd. That isn't given as a value, since it's what is left of large parts that cancel, on which our codes have disagreed.", "By Löwdin's projections, O1's p orbital along the axis of Vzz holds 1.83 electrons, and the two across it 1.57 each on average; O2's p orbital along the axis of Vzz holds 1.49 electrons, and the two across it 1.73 each on average. These counts move charge from anions to cations, so they compare only between sites with like neighbours, and to about 0.03 electron. In our tests such counts followed large changes of a gradient, but not always those of about 10%."]}, "run_times": {"this_property": ["Our DFT code, r²SCAN+U single point with electric field gradients (20 atoms, 200 k-points, spin-polarised): 2.5 min on 16 vCPUs (Intel Xeon).", "Our DFT code, r²SCAN+U single point (20 atoms, 200 k-points, spin-polarised): 86 s on 16 vCPUs (AMD EPYC).", "Together these used 63 vCPU-minutes."]}}